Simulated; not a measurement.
{"series": "Substitutes for Ga, and its vacancy, at the 90° Shockley partial (As core; double period) in GaAs", "what_changes": "the defect", "about": "These values are gathered from the members' own records, and the series may have further members that aren't given here. A pair of members is compared in the methods that have both. The methods disagree on it if two put it in opposite orders, each by more than any stated margin, and it's otherwise too close to tell if one is within that margin. Signs are counted likewise. A percentage is null where the mean size is within the margin. Agreement between methods doesn't show that they're right.", "quantities": [{"quantity": "the binding energy at the best place found, with the Fermi level at mid-gap unless a note says otherwise, in eV (positive for attraction)", "methods_and_checks": ["Plane-wave PAW DFT, on periodic arrays of dislocations 1 to 4 nm apart. r²SCAN relaxed the structures, and the other methods are single points. This kind of calculation missed its small check against measurements. In Si, r²SCAN binds neutral O 44% and neutral B 90% more strongly than measured, and neutral Au 53% more weakly, though measurements average over sites. A weaker check of sites, mostly against images of nitride alloys, passed with 9 of 10: in eight cases in GaN, AlN and diamond (four from one experiment) r²SCAN puts the solute on the observed side of the core, as its size alone would, and in GaN it picks the dislocation that gathers more Al, but not the one that gathers more Mg. Binding energies in other hosts, and the charge levels, are unchecked."], "members": [{"member": "vacancy", "note": "Its charge is −3 at the core and −2 in the perfect crystal. Its record lists doubts."}, {"member": "Be", "note": "Its charge is −1 at the core and −1 in the perfect crystal. Its record lists doubts.", "HSE06": 0.41, "dielectric-dependent r²SCAN hybrid": 0.42}, {"member": "B", "r²SCAN": 0.41, "HSE06": 0.43, "dielectric-dependent r²SCAN hybrid": 0.42}, {"member": "C", "note": "Its charge is −1 at the core and +1 in the perfect crystal. The guest has left its site and is bonded to Ga, as when it changes places with a neighbour, both at the core and in the perfect crystal. Its record lists doubts.", "HSE06": 1.57, "dielectric-dependent r²SCAN hybrid": 1.64}, {"member": "Mg", "note": "Its charge is −1 at the core and −1 in the perfect crystal. Its record lists doubts."}, {"member": "Al", "note": "Its record lists doubts.", "r²SCAN": 0.02, "HSE06": 0.01, "dielectric-dependent r²SCAN hybrid": 0.02}, {"member": "Si", "note": "Its charge is −1 at the core and +1 in the perfect crystal. Its record lists doubts.", "dielectric-dependent r²SCAN hybrid": 0.5}, {"member": "P", "note": "Its charge is −2 at the core and +1 in the perfect crystal. The guest has left its site and is bonded to Ga, as when it changes places with a neighbour, both at the core and in the perfect crystal. Its record lists doubts.", "r²SCAN": 1.61, "HSE06": 1.55, "dielectric-dependent r²SCAN hybrid": 1.67}, {"member": "Ti", "note": "Its charge is −2 at the core and 0 in the perfect crystal. Its record lists doubts."}, {"member": "Cr", "note": "Its charge is −1 at the core and −1 in the perfect crystal. Its record lists doubts.", "r²SCAN": 1.25, "dielectric-dependent r²SCAN hybrid": 1.29}, {"member": "Mn", "note": "Its charge is −1 at the core and −1 in the perfect crystal. Its record lists doubts."}, {"member": "Fe", "note": "Its charge is −1 at the core and −1 in the perfect crystal. Its record lists doubts.", "dielectric-dependent r²SCAN hybrid": 0.77}, {"member": "Ni", "note": "Its charge is −1 at the core and −1 in the perfect crystal. The main value in HSE06 and the dielectric-dependent r²SCAN hybrid is for another structure at the core, which was relaxed with 2 μB, while r²SCAN's has 0. Its record lists other doubts.", "dielectric-dependent r²SCAN hybrid": 0.8}, {"member": "Cu", "note": "Its charge is −2 at the core and −2 in the perfect crystal. Its record lists doubts."}, {"member": "Zn", "note": "Its charge is −1 at the core and −1 in the perfect crystal. Its record lists doubts."}, {"member": "Ge", "note": "Its charge is −1 at the core and +1 in the perfect crystal. Its record lists doubts.", "r²SCAN": 0.5}, {"member": "As", "note": "Its charge is −2 at the core and +1 in the perfect crystal. Its record lists doubts."}, {"member": "Cd", "note": "Its charge is −1 at the core and −1 in the perfect crystal. Its record lists doubts."}, {"member": "Sn", "note": "Its charge is −3 at the core and +1 in the perfect crystal. Its record lists doubts."}, {"member": "Au", "note": "Its charge is −2 at the core and −1 in the perfect crystal. Its record lists doubts."}]}]}